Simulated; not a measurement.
{"formula": "Mg9Si5", "space_group": "R-3c", "property": "Bader charges", "method": {"name": "r²SCAN, with Bader's analysis of the density", "program": "our DFT code", "known_error": "In our tests on over 100 crystals, our DFT code's and VASP's mean charges of an element differed by 0.01 e in the median, and by about 0.3 e at most, in perchlorates, where our DFT code's match a calculation with all the electrons."}, "notes": ["Sites are numbered by element in the order of the structure's list, and are given only where an element's atoms differ by 0.05 e or more.", "A Bader charge is not an oxidation state: in a salt it's usually smaller, and in an alloy it also counts how the atoms share the space.", "Our own script averages the atoms' charges, and gives any maximum of the density on a bond between two like atoms of a non-metal or metalloid to those atoms."], "caution": "The crystal's structure or ground state is in some doubt; see the notes after the results.", "values": {"mean_charges_e": {"Mg": 1.55, "Si": -2.79}, "charges_of_unlike_sites_e": {"Si1": -3.27, "Si2": -2.26, "Si3": -3.07}, "mean_basin_volumes_Å3": {"Mg": 6.9, "Si": 41.9}}, "structure": {"cell": {"a": 7.145, "c": 36.823}, "sites": [["Mg", "18e", 0.3991, 0, 0.25], ["Mg", "36f", 0.0115, 0.2611, 0.6944], ["Si", "6a", 0, 0, 0.25], ["Si", "12c", 0, 0, 0.0333], ["Si", "12c", 0, 0, 0.1368]], "relaxed_in": "r²SCAN", "starting_structure": "a calculated one from the Open Quantum Materials Database"}, "ground_state": {"method": "r²SCAN", "program": "our DFT code", "energy_above_hull_meV_per_atom": 68, "magnetic_order": "none"}, "notes_on_the_results": {"notes": ["The remaining notes are on the crystal's structure and ground state.", "In r²SCAN, a gap as narrow as this crystal's is often half the real one, or less."]}, "run_times": {"this_property": ["Our DFT code, r²SCAN single point with Bader charges (28 atoms, 81 k-points): 13 s on 16 vCPUs (AMD EPYC)."]}}